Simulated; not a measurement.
{"formula": "SrSn2S3", "space_group": "P2_1/c", "property": "effective masses", "method": {"name": "r²SCAN+rVV10 without spin–orbit coupling or phonons, as the bare bands' conductivity masses, averaged over each edge's carriers at 300 K", "program": "The DFT code and BoltzTraP2 26.3.1", "known_error": "In our tests against HSE06 with spin–orbit coupling, r²SCAN's mean masses were 8% off for the electrons of 12 semiconductors and 13% off for the holes of nine, which were mostly too light."}, "notes": ["A carrier's mass is the harmonic mean over directions.", "The distance to the next band is the least at one k-point, among the states within 0.1 eV of the edge.", "Spin–orbit coupling on its heavy atoms can change the masses markedly.", "Coordinates of k are in the reciprocal axes of the conventional cell.", "The remaining notes are on the crystal's structure and ground state.", "The gap in r²SCAN+rVV10 is typically 20 to 30% too narrow, by our tests."], "structure": {"cell": {"a": 6.055, "b": 12.455, "c": 8.279, "beta": 84.02}, "sites": [["Sr", "4e", 0.2567, 0.0856, 0.3815], ["Sn", "4e", 0.2504, 0.7624, 0.8907], ["Sn", "4e", 0.2566, 0.084, 0.8879], ["S", "4e", 0.2436, 0.5757, 0.1576], ["S", "4e", 0.3255, 0.2417, 0.6437], ["S", "4e", 0.3164, 0.5867, 0.6318]], "relaxed_in": "r²SCAN+rVV10", "starting_structure": "a calculated one from the Alexandria database"}, "values": {"electron_mass_mₑ": 0.37, "electron_masses_by_direction_mₑ": {"normal to the bc plane": 0.16, "along b": 0.8, "along c": 1.3}, "electron_density_of_states_mass_mₑ": 0.82, "effective_density_of_conduction_states_at_300_K_per_cm3": 1.9e+19, "conduction_bottom_at": "near k = (0.52, 0, 0.37)", "distance_to_the_next_conduction_band_eV": 0.0, "hole_mass_mₑ": 0.31, "hole_masses_by_direction_mₑ": {"along b": 0.25, "at 18° from [101]": 0.3, "along [10−1]": 0.42}, "hole_density_of_states_mass_mₑ": 0.29, "effective_density_of_valence_states_at_300_K_per_cm3": 4e+18, "valence_top_at": "zone-boundary point k = (0.5, 0, 0)", "distance_to_the_next_valence_band_eV": 0.24}, "ground_state": {"method": "r²SCAN+rVV10", "program": "dft", "energy_above_hull_meV_per_atom": 52, "magnetic_order": "none"}, "run_times": {"this_property": ["r²SCAN+rVV10 single point with band energies, 6 runs (24 atoms, 18 k-points): from 17 s (bands at 33 k-points) to 61 s (bands at 320 k-points) on 16 vCPUs (AMD EPYC), summing to 4.0 min.", "r²SCAN+rVV10 single point with band energies (24 atoms, 18 k-points, bands at 1 k-point): 22 s on 4 vCPUs (AMD EPYC).", "BoltzTraP2, band interpolation and Boltzmann transport (24 atoms, 9 bands, 670 irreducible k-points): 18 s on 4 vCPUs (AMD EPYC).", "Together these used 67 vCPU-minutes."]}}